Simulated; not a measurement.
{"formula": "Ba3GeS5", "space_group": "Pnma", "property": "relaxed structure and ground state", "method": {"name": "LAK", "program": "VASP 6.6.1", "in_general": "The crystal is relaxed with density functional theory in VASP, a plane-wave PAW code, using LAK, a meta-GGA functional, with spin. DFT starts from a learned potential's guess (PET-MAD or PET-OMat) where that lies near the starting structure, and from the starting structure too where the guess goes far. A few collinear magnetic orders are tried wherever a moment survives, and the relaxation keeps the starting symmetry unless such an order lowers it. All this is at 0 K, for perfectly ordered crystals, without zero-point energy, spin–orbit coupling, a Hubbard U or long-range dispersion forces. VASP gives the energies, forces and stresses, and our own optimiser moves the atoms and the cell, with the stress corrected for the finite cutoff."}, "structure": {"cell": {"a": 12.251, "b": 9.656, "c": 8.803}, "sites": [["Ba", "4c", 0.0199, 0.25, 0.1154], ["Ba", "8d", 0.1834, 0.0181, 0.5798], ["Ge", "4c", 0.4027, 0.25, 0.8038], ["S", "4c", 0.2234, 0.25, 0.8509], ["S", "4c", 0.2672, 0.25, 0.3193], ["S", "4c", 0.4986, 0.25, 0.0156], ["S", "8d", 0.0552, 0.5614, 0.1777]], "relaxed_in": "LAK", "starting_structure": "a measured one from the Crystallography Open Database", "before_relaxation": {"space_group": "Pnma", "cell": {"a": 12.053, "b": 9.55, "c": 8.598}, "sites": [["Ba", "4c", 0.0215, 0.25, 0.1114], ["Ba", "8d", 0.1808, 0.0182, 0.5771], ["Ge", "4c", 0.4008, 0.25, 0.805], ["S", "4c", 0.2196, 0.25, 0.851], ["S", "4c", 0.2664, 0.25, 0.3186], ["S", "4c", 0.4972, 0.25, 0.0214], ["S", "8d", 0.0571, 0.5592, 0.1806]]}}, "values": {"volume_Å3_per_atom": 28.93, "density_g_per_cm3": 4.11, "formation_energy_eV_per_atom": -1.871, "band_gap_eV": 2.74, "least_direct_gap_eV": 2.81, "magnetic_order": "none"}, "measured": ["Measured at an unlisted temperature: a = 12.053 Å, b = 9.550 Å and c = 8.598 Å (Pan et al., Journal of Solid State Chemistry, 2014; COD 1562237). The relaxed volume is 5.2% larger. In the measured cell, the relaxed fractional coordinates put every atom within 0.06 Å of its measured place."], "notes_on_the_results": {"notes": ["Relaxed Ba₃GeS₅: space group Pnma, 36 atoms in the primitive cell, 28.93 Å³ per atom, 4.11 g/cm³", "Neighbours: Ba1 has 8 S at 3.09 to 3.52 Å [distorted BaS₈ triangular dodecahedron]. Ba2 has 9 S at 3.29 to 3.95 Å and 1 Ge at 3.70 Å. Ge has 4 S (2 at 2.19, 1 at 2.20 and 1 at 2.23 Å) [GeS₄ tetrahedron]. S1 and S3 have 1 Ge at 2.20 to 2.23 Å and 5 Ba at 3.26 to 3.47 Å. S2 has 6 Ba at 3.15 to 3.52 Å. S4 has 1 Ge at 2.19 Å and 5 Ba at 3.09 to 3.95 Å.", "Formation energy: −1.871 eV per atom, from bcc Ba (space group Im-3m), Ge (space group Fd-3m) and orthorhombic S₈ (space group Fddd).", "Magnetism: no moments survive from a start with parallel spins.", "Band gap (LAK): 2.74 eV, indirect, from Γ to a point near k = (0, 0, 0.48). The least direct gap is 2.81 eV, at a point near k = (0, 0, 0.4). Here k is in the reciprocal axes of the conventional cell."]}, "run_times": {"this_calculation": ["The learned potential PET-MAD, first guess at the structure, which DFT may not use (36 atoms): 13 s on 4 vCPUs (AMD EPYC).", "VASP, LAK single point, 2 runs (36 atoms): 10 min (8 k-points, spin-polarised, light settings) and 13 min (24 k-points) on 16 vCPUs (AMD EPYC).", "The learned potential PET-OMat, finite-difference Hessian to precondition DFT's relaxation (36 atoms): 16 s on 4 vCPUs (AMD EPYC).", "VASP, LAK relaxation (36 atoms, 8 k-points, 7 steps): 31 min on 16 vCPUs (AMD EPYC).", "VASP, LAK single point with band energies (36 atoms, 12 k-points, bands at 62 k-points): 55 min on 16 vCPUs (AMD EPYC).", "Together these used 29 vCPU-hours."]}}